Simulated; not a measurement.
{"formula": "Y2GeAs", "space_group": "Cmcm", "property": "relaxed structure and formation energy", "method": {"name": "r²SCAN", "program": "dft", "known_error": "On compounds other than oxides and halides in our tests, it missed measured formation enthalpies by 0.06 eV per atom and volumes by 1.6% on average."}, "notes": ["A learned potential took the relaxation's first steps, and DFT finished it. No distortion of lower symmetry was looked for, except any that an order of spins or orbitals brings, so the crystal may be unstable against one.", "The hull is built from a list of measured and predicted phases of these elements, in the same method. Most of those were relaxed by a learned potential and then loosely by DFT, which in a few left the potential's cell as it was.", "In our tests the cohesive energies of 22 transition metals missed by 0.4 eV per atom on average, and a compound carries its elements' errors in proportion.", "The states at the Fermi level are averaged over about 0.1 eV.", "A label such as Y1 counts that element's sites, in the structure's order.", "Our list of phases has no other structure of this formula, so none was compared."], "values": {"formation_energy_eV_per_atom": -1.378, "energy_above_hull_meV_per_atom": 19, "cohesive_energy_eV_per_atom": 5.13, "band_gap_eV": 0.0, "states_at_fermi_level_per_eV_per_atom": 0.32, "unenhanced_sommerfeld_coefficient_mJ_per_K2_per_mol_of_atoms": 0.76, "density_g_per_cm3": 5.65, "volume_Å3_per_atom": 23.89, "magnetic_order": "none", "dimensions_of_bonding": 3, "is_polar": false, "nearest_neighbours_Å": {"Ge–Ge": 2.78, "Y–As": 2.78}, "neighbours": {"Y1": "1 As at 2.78 Å, 6 Ge (4 at 2.95 and 2 at 3.20 Å) and 2 Y at 3.53 Å", "Y2": "5 As (1 at 2.86 and 4 at 2.91 Å) and 1 Ge at 3.22 Å", "Ge": "2 Ge at 2.78 Å and 7 Y (4 at 2.95, 2 at 3.20 and 1 at 3.22 Å)", "As": "6 Y (1 at 2.78, 1 at 2.86 and 4 at 2.91 Å) [AsY₆ octahedron]"}, "lowest_mixture_of_other_formulas": [{"formula": "YAs", "space_group": "Fm-3m", "share_of_atoms": 0.5, "formation_energy_eV_per_atom": -1.816, "structure_is_from": "the Materials Project"}, {"formula": "YGe", "space_group": "Cmcm", "share_of_atoms": 0.5, "formation_energy_eV_per_atom": -0.977, "structure_is_from": "the Materials Project"}], "energy_above_that_mixture_meV_per_atom": 19}, "structure": {"cell": {"a": 4.207, "b": 22.546, "c": 4.031}, "sites": [["Y", "4c", 0, 0.0643, 0.25], ["Y", "4c", 0, 0.3146, 0.25], ["Ge", "4c", 0, 0.4575, 0.25], ["As", "4c", 0, 0.1877, 0.25]], "relaxed_in": "r²SCAN", "before_relaxation": {"source": "a calculated one from the Alexandria database", "space_group": "Cmcm", "cell": {"a": 4.216, "b": 22.607, "c": 4.044}, "sites": [["Y", "4c", 0, 0.0646, 0.25], ["Y", "4c", 0, 0.3147, 0.25], ["Ge", "4c", 0, 0.4577, 0.25], ["As", "4c", 0, 0.188, 0.25]]}}, "notes_on_the_results": {"notes": ["The formation energy is relative to hcp Y (ferromagnetic in r²SCAN, unlike the real metal; the moments lower it by about 40 meV per atom), diamond Ge and black As (not its usual form).", "The relaxed crystal is itself among the listed phases, one from Alexandria.", "No lower state came from starting with parallel or opposed spins."]}, "run_times": {"relaxation_and_ground_state": ["The learned potential PET-MAD, first guess at the structure, which DFT may not use (8 atoms): 11 s on 4 vCPUs (AMD EPYC).", "r²SCAN single point, 10 runs (8 atoms): from 9 s (196 k-points, light settings) to 68 s (243 k-points, spin-polarised, light settings) on 4 vCPUs (AMD EPYC), summing to 4.7 min.", "r²SCAN single point, 4 runs (16 atoms, spin-polarised, light settings): from 11 s (100 k-points) to 34 s (135 k-points) on 16 vCPUs, summing to 75 s.", "r²SCAN relaxation (8 atoms, 243 k-points, 6 steps): 32 s on 16 vCPUs (Intel Xeon).", "r²SCAN single point with band energies (8 atoms, 240 k-points, bands at 194 k-points): 7 s on 16 vCPUs (AMD EPYC).", "Together these used 50 vCPU-minutes."]}}